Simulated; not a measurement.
{"formula": "UTi2O6", "space_group": "C2/m", "property": "lattice thermal conductivity", "of": {"temperature_K": 300}, "method": {"name": "harmonic phonons by finite displacements in r²SCAN+U", "program": "Our DFT code for the forces and phonopy 4.13 for the interpolation, with our own scripts for the force constants and sums", "known_error": "In our tests of r²SCAN, 11 of 136 crystals with a measured structure had an imaginary mode, and in 7 crystals whose lowest mode was at 20i to 73i cm⁻¹, VASP's lay within 9 cm⁻¹ of it."}, "notes": ["The vibrations are calculated without spin–orbit coupling, which can shift them with such heavy atoms.", "The remaining notes are on the crystal's structure and ground state.", "The ground state's moments on uranium are the spins alone, without the orbital moments that spin–orbit coupling brings. The real moments on uranium, and their order, may be quite different, or they may vanish.", "In our tests on UO₂, CeO₂ and CeF₃, the gap in r²SCAN+U was about 1 to 3 eV too narrow (against the measured gaps in Chen and Kaltsoyannis, J. Phys. Chem. C 126, 11426, 2022; Lukens et al., Chemical Science, 2023; and Itoh et al., Journal of Luminescence, 2009).", "With spin–orbit coupling a gap in r²SCAN+U is usually too narrow, so it needn't be nearer the real one than the gap without.", "r²SCAN+U can choose the wrong magnetic order, or give one to a crystal that really has none."], "caution": "Some of these results are doubtful; see the notes after them.", "values": {"conductivity_W_per_m_K": null}, "structure": {"cell": {"a": 9.867, "b": 3.792, "c": 6.914, "beta": 118.93}, "sites": [["U", "2a", 0, 0, 0], ["Ti", "4i", 0.1778, 0, 0.6102], ["O", "4i", 0.0235, 0, 0.6929], ["O", "4i", 0.2796, 0, 0.4052], ["O", "4i", 0.348, 0, 0.8947]], "relaxed_in": "r²SCAN+U (U = 1 eV on uranium and 1.4 eV on Ti)", "starting_structure": "a measured one from the Crystallography Open Database"}, "ground_state": {"method": "r²SCAN+U", "program": "our DFT code", "energy_above_hull_meV_per_atom": 0, "magnetic_order": "ferromagnetic", "kind_of_order_is_decided_in_this_method": false}, "notes_on_the_results": {"notes": ["No conductivity was calculated, since the Boltzmann equation needs every phonon to be real.", "There are imaginary modes at 6 of the 6 wavevectors that were calculated. The lowest calculated mode is 778i cm⁻¹ at Γ. It has 100% of its kinetic energy on O, and moves the atoms mostly along b. O moves furthest. So the crystal, as calculated, would distort at 0 K. But the noise in the force constants is put at 5.06 eV/Å², far above the usual. With a Hubbard U that can mean that the slightest shifts rearrange the electrons, so that the forces aren't proportional to them. The size of that frequency then means little.", "With a Hubbard U, so large an imaginary mode, beside unusually noisy force constants, probably means that the electrons' calculated state is itself unstable, or nearly so, to an order of charges or orbitals that its cell or symmetry leaves out. It then doesn't show that the real crystal distorts. So none of its frequencies counts as a value.", "The remaining notes are on the crystal's structure and ground state.", "The magnetic order is undecided, since the lowest states are too close to rank with confidence.", "The gap depends on the order: in r²SCAN+U and on the same k-points, another state, with opposed spins and no net moment, has a gap that is 0.06 eV wider."]}, "run_times": {"this_property": ["Our DFT code, r²SCAN+U single point (9 atoms, 240 k-points, spin-polarised): 68 s on 4 vCPUs (AMD EPYC).", "Our DFT code, r²SCAN+U single point, 80 runs (spin-polarised): from 94 s to 10 min (both of those: 18 atoms, 120 k-points) on 16 vCPUs (AMD EPYC), summing to 9.3 h.", "Our DFT code, PBEsol+U single point, 6 runs (9 atoms, spin-polarised): from 8 s (60 k-points, light settings) to 2.1 min (90 k-points) on 4 vCPUs (AMD EPYC), summing to 3.5 min.", "Our DFT code, PBEsol+U search for the lowest filling of the orbitals, 3 runs (9 atoms, spin-polarised, light settings): from 10 s to 49 s (both of those: 24 k-points) on 4 vCPUs (AMD EPYC), summing to 1.8 min.", "Our DFT code, PBEsol+U relaxation (9 atoms, 100 k-points, spin-polarised, 13 steps): 5.8 min on 4 vCPUs (AMD EPYC).", "Our DFT code, PBEsol+U relaxation, 3 runs (9 atoms, spin-polarised): from 35 s (90 k-points, 5 steps) to 95 s (378 k-points, 2 steps) on 16 vCPUs (AMD EPYC), summing to 3.4 min.", "Our DFT code, PBEsol+U single point with band energies, 2 runs (9 atoms, 378 k-points, spin-polarised): 19 s (bands at 36 k-points) and 25 s (bands at 300 k-points) on 16 vCPUs (AMD EPYC).", "Our DFT code, PBEsol+U DFPT permittivity and Born charges with their ground state (9 atoms, 140 k-points, 192-point k-mesh for the field's response in a reduced basis, 720-point k-mesh for the sum of the electric susceptibility, spin-polarised): 92 s on 16 vCPUs (AMD EPYC).", "phonopy, phonon spectrum and thermal properties from given force constants (9 atoms): 4 s on 4 vCPUs (AMD EPYC).", "phonopy, phonon density of states from given force constants (9 atoms): 2 s on 4 vCPUs (AMD EPYC).", "Together these used 151 vCPU-hours."]}}